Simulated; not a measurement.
{"material": "amorphous Ta₀.₉Y₀.₁O₂.₄ on monolayer WS₂", "family": "amorphous insulators on monolayer channels", "design": {"channel": "WS2", "host": "Ta", "guest": "Y", "share": 0.1, "nitrogen": 0}, "what": "one cell of amorphous Ta₀.₉Y₀.₁O₂.₄", "formula": "Ta27Y3O72", "method": "Quenched from the melt with the learned potential PET-MAD, which also gave the vibrations, and relaxed with its cell in r²SCAN (our DFT code). The gap with vibrations is from one snapshot, so its difference from the gap at rest is noisy. A gap is at Γ. It passes over one filled level for every 20 anions, and up to as many empty ones that are spread over fewer than ten atoms. The optical permittivity is from r²SCAN in VASP.", "check_against_measurements": {"summary": "This method failed its check, against 20 barriers for holes by photoemission on MoS₂ and WS₂ of one or more layers. A change of insulator was 1.31 eV off (root mean square), where 0.5 was allowed and predicting no change gives 1.28. The values were 1.0 eV off, and the worst, one each of TiO₂ and ZnO, 2.5 eV. Three changes of channel on silica were 0.95 eV off, against 0.57. Six conduction edges by internal photoemission were from 0.4 eV too low to 1.4 eV too high. These figures are from before hydrogen was tethered to the anions in the melt. The channel's gap, which the barrier for electrons subtracts, is unchecked, as are the density, the permittivity and the bonds.", "properties": {}}, "caveats": ["By our own rule, a cell is partly crystallised if its cations' strongest Bragg peak is over half a perfect crystal's. Glassy ones have 0.15 to 0.4 of it, and some lie between.", "The hybrid's gaps of these glasses can miss those of real films by about 2 eV either way. Silica's is 9.9 eV against a measured 8.9 (Afanas'ev and Stesmans, 2000)."], "quench_ps": 13.8, "partly_crystallised": false, "density_g_cm3": 6.699, "optical_permittivity_zz": 3.865, "gap_ev": {"r2scan": 3.892, "hse06": 4.959, "dielectric_dependent_pbe0": 5.807, "dielectric_dependent_pbe0_with_vibrations": 5.648}, "cations": {"Ta": {"anions_around": 5.741, "median_bond_angstrom": 1.97}, "Y": {"anions_around": 6.333, "median_bond_angstrom": 2.286}}, "largest_force_left_ev_angstrom": 0.043, "structure_from_learned_potential": {"lattice_angstrom": [[11.637, 0.0, 0.0], [0.0, 11.637, 0.0], [0.0, 0.0, 11.637]], "sites_fractional": [["Ta", 0.6389, 0.0798, 0.4379], ["Ta", 0.1391, 0.3675, 0.5691], ["O", 0.6413, 0.5108, 0.0809], ["O", 0.7265, 0.1811, 0.9743], ["Ta", 0.298, 0.0048, 0.9054], ["O", 0.3162, 0.3368, 0.8306], ["O", 0.6891, 0.8197, 0.0004], ["Ta", 0.8119, 0.3267, 0.9186], ["O", 0.6412, 0.3242, 0.2631], ["O", 0.104, 0.527, 0.5327], ["Ta", 0.5652, 0.5088, 0.9068], ["O", 0.0415, 0.6979, 0.1393], ["O", 0.119, 0.8971, 0.223], ["O", 0.5253, 0.9829, 0.3848], ["Y", 0.5248, 0.8301, 0.6105], ["Ta", 0.8279, 0.2782, 0.6198], ["O", 0.5644, 0.2149, 0.4398], ["O", 0.6709, 0.6177, 0.8581], ["O", 0.047, 0.7554, 0.5872], ["O", 0.7924, 0.1494, 0.7263], ["Ta", 0.4334, 0.6139, 0.365], ["O", 0.9195, 0.0703, 0.0564], ["O", 0.2729, 0.9921, 0.7497], ["O", 0.8666, 0.6498, 0.468], ["O", 0.257, 0.6706, 0.1094], ["O", 0.6304, 0.3553, 0.9206], ["O", 0.6418, 0.0067, 0.5949], ["O", 0.3495, 0.8134, 0.242], ["Ta", 0.3914, 0.301, 0.6796], ["O", 0.2242, 0.8233, 0.4162], ["Ta", 0.1942, 0.738, 0.2361], ["Ta", 0.5602, 0.186, 0.9167], ["O", 0.8645, 0.8686, 0.1476], ["Ta", 0.7538, 0.758, 0.8662], ["Ta", 0.1536, 0.6751, 0.4936], ["O", 0.3536, 0.8727, 0.9631], ["O", 0.5398, 0.2153, 0.0863], ["O", 0.8103, 0.3651, 0.7604], ["O", 0.1475, 0.2888, 0.9837], ["Y", 0.4255, 0.7353, 0.0799], ["Ta", 0.7065, 0.6529, 0.4304], ["O", 0.7294, 0.3589, 0.5265], ["O", 0.1175, 0.1532, 0.1684], ["O", 0.8645, 0.9359, 0.6403], ["Ta", 0.7374, 0.4552, 0.1872], ["O", 0.3189, 0.0189, 0.2541], ["O", 0.8234, 0.133, 0.5099], ["O", 0.4817, 0.4817, 0.7666], ["O", 0.4061, 0.1156, 0.9369], ["O", 0.2952, 0.656, 0.5752], ["Ta", 0.1801, 0.4159, 0.8778], ["O", 0.6729, 0.0274, 0.1156], ["Ta", 0.9534, 0.0283, 0.5064], ["Ta", 0.8822, 0.7756, 0.5868], ["O", 0.1454, 0.0404, 0.9534], ["O", 0.4492, 0.5798, 0.9798], ["Ta", 0.1601, 0.0424, 0.2777], ["O", 0.9769, 0.3066, 0.5797], ["O", 0.8564, 0.4668, 0.9785], ["Ta", 0.3638, 0.9123, 0.3848], ["O", 0.452, 0.4459, 0.3552], ["O", 0.2508, 0.5692, 0.8272], ["O", 0.2237, 0.2298, 0.645], ["O", 0.7045, 0.7704, 0.5472], ["O", 0.0718, 0.6826, 0.3487], ["O", 0.3719, 0.9362, 0.5577], ["O", 0.8689, 0.5587, 0.185], ["Ta", 0.3569, 0.5843, 0.712], ["O", 0.0252, 0.0752, 0.3719], ["Ta", 0.6814, 0.1917, 0.1567], ["O", 0.7208, 0.1136, 0.3026], ["O", 0.891, 0.7, 0.9486], ["O", 0.2967, 0.4361, 0.6257], ["O", 0.8243, 0.9329, 0.8716], ["O", 0.0845, 0.0437, 0.5978], ["O", 0.7068, 0.499, 0.3476], ["O", 0.0906, 0.3949, 0.7566], ["O", 0.4984, 0.3665, 0.5704], ["O", 0.5625, 0.5772, 0.4832], ["O", 0.4999, 0.6407, 0.2301], ["Ta", 0.2626, 0.068, 0.598], ["Ta", 0.7304, 0.0007, 0.7418], ["Ta", 0.055, 0.158, 0.0171], ["O", 0.8542, 0.7169, 0.729], ["O", 0.1693, 0.3142, 0.4328], ["O", 0.7987, 0.3121, 0.1218], ["O", 0.2707, 0.6192, 0.3466], ["O", 0.516, 0.2471, 0.7769], ["O", 0.4053, 0.1503, 0.61], ["O", 0.6108, 0.0476, 0.845], ["Ta", 0.5806, 0.3855, 0.4317], ["Ta", 0.9627, 0.5941, 0.0432], ["O", 0.9456, 0.2416, 0.9194], ["O", 0.2427, 0.0507, 0.4355], ["Ta", 0.7962, 0.9568, 0.0427], ["O", 0.7196, 0.737, 0.3031], ["Y", 0.912, 0.7555, 0.2813], ["O", 0.4602, 0.7693, 0.4347], ["O", 0.4466, 0.7135, 0.7331], ["O", 0.0865, 0.5159, 0.9833], ["O", 0.6599, 0.8425, 0.7558], ["O", 0.9155, 0.8828, 0.4385]]}, "structure_after_r2scan": {"lattice_angstrom": [[11.43, -0.083, -0.123], [-0.083, 11.682, -0.001], [-0.123, -0.001, 11.705]], "sites_fractional": [["Ta", 0.6395, 0.0831, 0.4423], ["Ta", 0.1429, 0.3561, 0.5622], ["O", 0.6332, 0.5219, 0.0873], ["O", 0.7345, 0.194, 0.9799], ["Ta", 0.308, 0.9918, 0.913], ["O", 0.3267, 0.344, 0.8243], ["O", 0.7059, 0.82, 0.0001], ["Ta", 0.8141, 0.338, 0.9236], ["O", 0.6445, 0.3295, 0.272], ["O", 0.1032, 0.5137, 0.5202], ["Ta", 0.5637, 0.5152, 0.9145], ["O", 0.0405, 0.7083, 0.1395], ["O", 0.1242, 0.9116, 0.2312], ["O", 0.5238, 0.9731, 0.3966], ["Y", 0.5248, 0.8404, 0.6107], ["Ta", 0.8294, 0.2761, 0.6244], ["O", 0.5583, 0.2116, 0.4378], ["O", 0.669, 0.6278, 0.8707], ["O", 0.0399, 0.7388, 0.5781], ["O", 0.813, 0.1452, 0.7272], ["Ta", 0.409, 0.588, 0.3892], ["O", 0.9333, 0.0677, 0.0305], ["O", 0.2734, 0.98, 0.7566], ["O", 0.8312, 0.6606, 0.4515], ["O", 0.258, 0.6779, 0.1168], ["O", 0.6288, 0.3626, 0.9258], ["O", 0.6373, 0.0159, 0.6036], ["O", 0.3526, 0.8252, 0.2458], ["Ta", 0.3956, 0.29, 0.6768], ["O", 0.2297, 0.8101, 0.4137], ["Ta", 0.1881, 0.7455, 0.238], ["Ta", 0.567, 0.1875, 0.9193], ["O", 0.8752, 0.8876, 0.159], ["Ta", 0.765, 0.7615, 0.8594], ["Ta", 0.1481, 0.6646, 0.484], ["O", 0.3676, 0.8654, 0.9786], ["O", 0.5432, 0.219, 0.0888], ["O", 0.8123, 0.3628, 0.7622], ["O", 0.1693, 0.2888, 0.9757], ["Y", 0.4342, 0.726, 0.0995], ["Ta", 0.6549, 0.6794, 0.4122], ["O", 0.732, 0.3543, 0.5243], ["O", 0.1102, 0.1712, 0.1741], ["O", 0.8609, 0.9298, 0.635], ["Ta", 0.7321, 0.4678, 0.195], ["O", 0.3201, 0.0394, 0.2638], ["O", 0.8134, 0.1286, 0.5089], ["O", 0.4933, 0.4921, 0.765], ["O", 0.4162, 0.1076, 0.9359], ["O", 0.3098, 0.6307, 0.5435], ["Ta", 0.1877, 0.4181, 0.8708], ["O", 0.6858, 0.0372, 0.1103], ["Ta", 0.9467, 0.0243, 0.5073], ["Ta", 0.8707, 0.7685, 0.5729], ["O", 0.1651, 0.0425, 0.9706], ["O", 0.4394, 0.5795, 0.98], ["Ta", 0.1547, 0.0584, 0.2839], ["O", 0.9787, 0.2952, 0.5777], ["O", 0.8523, 0.4836, 0.9753], ["Ta", 0.3587, 0.9232, 0.3801], ["O", 0.4336, 0.4274, 0.3662], ["O", 0.2514, 0.5692, 0.805], ["O", 0.2234, 0.2195, 0.6437], ["O", 0.6941, 0.7883, 0.5342], ["O", 0.0586, 0.6878, 0.3477], ["O", 0.3623, 0.9265, 0.5553], ["O", 0.8685, 0.5673, 0.1803], ["Ta", 0.3658, 0.5779, 0.6988], ["O", 0.0174, 0.0797, 0.3748], ["Ta", 0.6861, 0.1994, 0.1606], ["O", 0.7143, 0.114, 0.3036], ["O", 0.9091, 0.7055, 0.9372], ["O", 0.3006, 0.424, 0.6157], ["O", 0.8359, 0.9282, 0.866], ["O", 0.0806, 0.0351, 0.6009], ["O", 0.69, 0.5159, 0.3465], ["O", 0.0947, 0.388, 0.752], ["O", 0.5043, 0.3521, 0.5758], ["O", 0.5553, 0.5518, 0.4952], ["O", 0.4868, 0.6271, 0.2606], ["Ta", 0.2596, 0.0538, 0.6065], ["Ta", 0.7377, 0.0007, 0.7417], ["Ta", 0.0691, 0.1652, 0.0187], ["O", 0.841, 0.7089, 0.7158], ["O", 0.1682, 0.2956, 0.4289], ["O", 0.7971, 0.3285, 0.1282], ["O", 0.2519, 0.6101, 0.3334], ["O", 0.5238, 0.2445, 0.7784], ["O", 0.4067, 0.1353, 0.6182], ["O", 0.628, 0.0524, 0.8519], ["Ta", 0.5823, 0.387, 0.4337], ["Ta", 0.9697, 0.5986, 0.0374], ["O", 0.9546, 0.2661, 0.9412], ["O", 0.234, 0.0405, 0.4403], ["Ta", 0.8042, 0.9571, 0.0416], ["O", 0.6956, 0.7493, 0.2808], ["Y", 0.892, 0.7496, 0.2767], ["O", 0.4896, 0.7452, 0.4419], ["O", 0.4349, 0.7182, 0.7194], ["O", 0.0931, 0.5189, 0.9788], ["O", 0.6587, 0.8448, 0.7567], ["O", 0.9128, 0.8815, 0.4354]]}, "run_times": ["r²SCAN and HSE06 on the channel in our DFT code, 2 runs (3 to 12 atoms): 22 to 28 s each on 16 vCPUs (AMD EPYC, Intel Xeon).", "melt, quench and vibrations of the glass with PET-MAD, 6 runs (102 atoms): 2,096 to 2,597 s each on 4 vCPUs (AMD EPYC).", "r²SCAN relaxation of the glass in our DFT code, 6 runs (102 atoms): 348 to 755 s each on 16 vCPUs (AMD EPYC).", "levels of the glass in our DFT code, once with HSE06 and twice with dielectric-dependent PBE0, 6 runs (102 atoms): 241 to 563 s each on 16 vCPUs (AMD EPYC).", "melt and quench of the film with PET-MAD, 16 runs (121 atoms): 1,140 to 2,093 s each on 4 vCPUs (AMD EPYC, Intel Xeon).", "relaxation of the sheet on the film with PET-MAD and D3, 16 runs (157 atoms): 261 to 845 s each on 4 vCPUs (AMD EPYC, Intel Xeon).", "r²SCAN+rVV10 relaxation of the stack in our DFT code, 16 runs (157 atoms): 61 to 223 s each on 16 vCPUs (AMD EPYC, Intel Xeon)."]}